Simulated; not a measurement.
{"formula": "Fr2BaP2O6", "space_group": "R-3m", "property": "spin–orbit splittings at the band edges", "method": {"name": "r²SCAN with spin–orbit coupling", "program": "dft", "known_error": "In our tests on 11 semiconductors with no atom heavier than tellurium, r²SCAN's split-off energies were typically 5% under the measured ones (in Carrier and Wei, arXiv:cond-mat/0403409), while its gaps are usually too narrow, and its spin splittings have had only one test against measurement (Sakano et al., arXiv:1205.3005)."}, "notes": ["The bands, and so the gap, were made self-consistent with spin–orbit coupling, with no atom moved.", "The crystal has an inversion, which with time reversal keeps every level twofold, so no band's spins are split.", "Coordinates of k are in the reciprocal axes of the conventional cell.", "The remaining notes are on the crystal's structure and ground state.", "Nearly all the compounds of Fr from which the hull is built are copies of like elements' compounds, so a missing competing phase is likelier than usual.", "The gap in r²SCAN is typically 20 to 30% too narrow, by our tests."], "structure": {"cell": {"a": 6.41, "c": 18.139}, "sites": [["Fr", "6c", 0, 0, 0.2307], ["Ba", "3a", 0, 0, 0], ["P", "6c", 0, 0, 0.4393], ["O", "18h", 0.1326, 0.8674, 0.5853]], "relaxed_in": "r²SCAN", "starting_structure": "a guess, made by putting other elements into another crystal's structure, with its cell estimated from like compounds, by learned potentials and a fit to DFT's volumes"}, "values": {"r²SCAN_gap_without_the_coupling_eV": 4.93, "r²SCAN_gap_with_the_coupling_eV": 4.93, "valence_top_at": "zone-boundary point k = (0.5, 0, 0.5)", "conduction_bottom_at": "Γ", "valence_spin_splitting_meV": 0, "valence_spin_splitting_coefficient_α_eV_Å": 0, "conduction_spin_splitting_meV": 0, "conduction_spin_splitting_coefficient_α_eV_Å": 0}, "ground_state": {"method": "r²SCAN", "program": "dft", "energy_above_hull_meV_per_atom": 9, "magnetic_order": "none"}, "notes_on_the_results": {"notes": ["Without the coupling, neither edge is a threefold level that lies clear of the other bands, so no split-off energy is given."]}, "run_times": {"this_property": ["r²SCAN+SOC single point with band energies (11 atoms, 50 k-points, with a search for the band edges over many further k-points): 64 s on 16 vCPUs (Intel Xeon)."]}}